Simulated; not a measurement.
{"formula": "Sr7CaPt2O12", "space_group": "R32", "property": "refractive index and optical absorption", "method": {"name": "r²SCAN by independent particles, moved to HSE06's gap, without excitons, local fields, phonons or spin–orbit coupling", "program": "dft", "known_error": "In our tests on 54 crystals with direct gaps over 1.2 eV, it missed the refractive index measured below the gap by 3% on average, while Abbe numbers were about a quarter too high, and absorption near the edge was often only half the measured."}, "notes": ["If p, d or f levels of Pt form a band edge, spin–orbit coupling mixes them, which can brighten a weak or forbidden transition, though not one that parity forbids.", "If this gap lies between the filled and the empty d levels of Pt, excitations within that shell can absorb light far below it.", "The onsets share the error of HSE06's gap. We have no test on such crystals, and in our tests on nine compounds of Pd, Pt or Ir without moments, none an oxide, fluoride or chloride, HSE06 missed the measured gap by 0.3 eV on average, either way.", "The remaining notes are on the crystal's structure and ground state.", "In our tests on compounds of Rh, Ir, Pd, Pt or Au with oxygen or a halogen, the gap in r²SCAN was typically 30 to 50% narrower than HSE06's, which may itself be too wide."], "structure": {"cell": {"a": 9.743, "c": 11.711}, "sites": [["Sr", "3a", 0, 0, 0], ["Sr", "9d", 0.3672, 0, 0], ["Sr", "9e", 0.635, 0, 0.5], ["Ca", "3b", 0, 0, 0.5], ["Pt", "6c", 0, 0, 0.2536], ["O", "18f", 0.0256, 0.1838, 0.1513], ["O", "18f", 0.0254, 0.8441, 0.6425]], "relaxed_in": "r²SCAN", "starting_structure": "a guess, made by putting other elements into another crystal's structure, and relaxing or resizing it with learned potentials"}, "values": {"refractive_index_at_long_wavelengths": 2.02, "electronic_permittivity": 4.1, "refractive_index_at_589_nm": 2.07, "refractive_index_at_589_nm_by_polarisation": {"across c": 2.06, "along c": 2.11}, "birefringence_at_long_wavelengths": 0.044, "birefringence_at_589_nm": 0.048, "abbe_number": 28, "onset_of_direct_absorption_at_1_per_μm_eV": 4.23, "onset_above_band_gap_eV": 0.19, "onset_of_direct_absorption_at_10_per_μm_eV": 4.52, "direct_absorption_at_589_nm_per_μm": 0, "efficiency_of_an_ideal_solar_cell_0.5_μm_thick_by_direct_absorption_percent": 0.0}, "ground_state": {"method": "r²SCAN", "program": "dft", "energy_above_hull_meV_per_atom": 2, "magnetic_order": "none"}, "notes_on_the_results": {"notes": ["Every transition is moved up by 1.31 eV, which makes the least direct gap 4.05 eV, as in HSE06. That is also its band gap, to within 0.02 eV.", "The transition across r²SCAN's least direct gap, at Γ, is forbidden or nearly so: its Kane energy 2|p|²/m is under 0.01 eV. The first transition at that point whose mean Kane energy is 1 eV or more lies 1.38 eV higher.", "The polarisations' onsets lie close together: their spread, from where one reaches 1 per μm to where all do, is 0.06 eV.", "Up to 11 eV, the mean ε₂, smoothed, has peaks of 1.1 at 4.7 eV, 5.7 at 5.9 eV and 8.7 at 7.5 eV."]}, "run_times": {"this_property": ["HSE06 single point with band energies (22 atoms, 32 k-points, bands at 2 k-points): 50 s on 16 vCPUs (AMD EPYC).", "r²SCAN single point with independent-particle optics, 2 runs (22 atoms, 54 k-points): 40 s (1 k-point for the optics, 86 empty bands) and 21 min (118 empty bands) on 4 vCPUs (AMD EPYC).", "Together these used 99 vCPU-minutes."]}}